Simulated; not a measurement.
{"material": "amorphous SiO₂/largely crystalline HfO₂ with an oxide layer of 75% Sr and 25% Ti", "family": "dipole layers between amorphous silica and largely crystalline hafnia", "design": {"dopant": "Ti", "codopant": "Sr", "share": 75}, "added_cations_1e14_per_cm2": {"Sr": 5.44, "Ti": 1.81}, "method": "Learned potentials made this structure. NEP89 quenched the two films, and PET-MAD relaxed them, and then, with every mass set to 25 u, melted the middle of the stack at 5000 K, held it at 3200 K for 4.5 ps, cooled it to 1400 K in 9 ps and then to 100 K, and relaxed it. r²SCAN at 500 eV (PAW, Γ point, dipole correction) then relaxed it for up to 12 steps, towards 0.12 eV/Å. Atoms tagged 0 stayed where the potentials put them, and those tagged 2 moved as one body. The undoped stacks' and crystalline oxides' values were calculated beforehand in the DFT code, with the same PAW files. A threshold shift is the vacuum step of a blank, which is the same stack with a layer of HfO₂, less this stack's.", "check_against_measurements": "This method missed its check: for six elements, differences between mean shifts were 0.32 V off, where 0.25 was allowed and predicting no change gives 0.44. That supports a large change's direction, and not its size. The other quantities are unchecked. Measured with Sr alone, in other stacks: the most negative of five caps of unknown dose (Kirsch et al., Applied Physics Letters, 2008), whose shifts were 0.25 to 0.6 V in size (Sivasubramani et al., VLSI Symposium 2007). Measured with Ti alone, in other stacks: about +0.25 V for 1 nm of its oxide (Maeng et al., Applied Physics Letters 96, 082905, 2010).", "limits": "There is no silicon channel, gate metal or fixed charge, and the layer was put at the interface by hand. The potentials have no explicit long-range electrostatics. PET-MAD's energies favour large dipoles more than r²SCAN's do, so it probably exaggerates differences between layers. The slab's free faces can set its gap. The melt's height is fixed by an assumed volume for each oxide, which the added thickness mostly repeats.", "note": "This is one small glass. Its step scatters from glass to glass by 0.6 to 1.2 V, depending on the layer, so only the mean of many is a prediction. A state's shares are as the DFT code divides it among the atoms, and another division would give other shares.", "zero_of_the_shifts": "The blank only adds HfO₂ to HfO₂, which should shift nothing, yet its vacuum step lies 0.26 ± 0.05 V from that of the stack with no layer, for an unknown cause. So the zero of these shifts is unsure by about that much, and those from the blank were mostly more negative than the measured ones.", "threshold_shift_of_all_cells_V": {"mean": -0.927, "standard_error": 0.08, "cells": 128, "mean_from_the_stack_with_no_layer": -0.662}, "r2SCAN": {"vacuum_step_hafnia_less_silica_eV": -2.171, "slab_gap_eV": 2.719, "highest_filled_state_shares": {"O": 0.94, "Si": 0.04, "Hf": 0.0, "Sr": 0.02, "Ti": 0.0}, "lowest_empty_state_shares": {"O": 0.2, "Si": 0.01, "Hf": 0.01, "Sr": 0.0, "Ti": 0.77}, "threshold_shift_V": 1.117, "largest_force_left_eV_per_angstrom": 0.118, "dopants": {"Sr": {"effective_coordination_number": 4.78, "oxygen_bond_angstrom": 2.485, "share_of_its_oxygens_on_Si": 0.52, "share_of_its_oxygens_on_Hf": 0.52}, "Ti": {"effective_coordination_number": 3.68, "oxygen_bond_angstrom": 1.849, "share_of_its_oxygens_on_Si": 0.38, "share_of_its_oxygens_on_Hf": 0.5}}, "Si_O_Si_bridges": 41, "oxygens_on_one_Si": 14, "O_O_bonds": 0}, "structure_from_the_learned_potentials": {"cell_angstrom": [10.5, 10.5, 29.0], "elements": "O Si O O O Si Si Si Si O O Si O O Si O O Si O O O Si O O O O O Si Si Si O O O O O Si O Si O Si O O O Si Si O O O Si Si O O Si O Si O O O O O O Si O O Si O O O O O O Si Hf O O Hf O Hf O Hf O O Hf O Hf O O O O O Hf Hf Hf O O Hf O O O Hf O Hf O Hf O O O O Hf Hf Hf Hf O Hf O O O Hf O O O O O Hf O Hf O O O O Hf O O O O Hf O O O O O Hf O O O O O Sr Ti Sr Sr Sr O O O O Sr O O Sr O Ti", "tags": "000101101000011110101101111000110100010111000001100111101000011001010111222211211122221111112221221122221111221112222112212122111112211121222211111111111111111111", "positions_angstrom": [[9.705, 2.914, 5.283], [5.353, 4.503, 6.694], [2.316, 9.972, 5.808], [6.124, 3.224, 10.545], [0.91, 6.389, 7.623], [7.892, 7.804, 15.522], [5.849, 9.303, 11.069], [0.956, 6.766, 6.024], [10.427, 6.92, 11.002], [6.154, 0.969, 7.889], [7.594, 1.298, 5.721], [10.492, 2.656, 8.433], [0.578, 3.699, 7.338], [1.404, 2.376, 17.16], [4.57, 2.497, 10.719], [1.2, 7.157, 10.011], [2.527, 10.326, 10.128], [9.18, 1.547, 6.059], [5.733, 0.068, 10.104], [6.654, 5.392, 6.314], [9.207, 3.006, 12.309], [3.246, 10.39, 11.587], [1.204, 1.643, 8.811], [2.25, 10.308, 12.809], [6.829, 9.67, 12.283], [4.216, 1.292, 11.76], [7.479, 9.142, 14.657], [7.882, 5.614, 7.32], [3.874, 9.891, 6.344], [2.011, 6.292, 8.809], [5.055, 10.114, 14.357], [6.68, 5.841, 10.265], [5.508, 2.968, 6.177], [2.373, 5.464, 12.467], [10.183, 0.298, 5.71], [0.75, 9.684, 6.273], [4.953, 0.424, 5.642], [7.575, 7.127, 9.638], [9.308, 1.839, 7.658], [2.378, 4.442, 11.222], [10.438, 10.434, 10.442], [3.86, 3.817, 11.24], [0.666, 5.363, 5.201], [6.073, 1.426, 6.324], [3.725, 6.947, 6.506], [9.153, 5.271, 6.475], [5.13, 4.514, 8.315], [2.244, 4.933, 9.656], [10.162, 3.729, 11.256], [10.303, 4.247, 6.016], [4.221, 5.457, 6.049], [9.841, 3.372, 9.716], [1.053, 0.077, 9.332], [7.106, 1.197, 14.052], [6.341, 4.466, 9.443], [3.804, 10.355, 7.908], [10.147, 5.352, 11.42], [2.442, 7.147, 5.57], [4.506, 8.368, 6.269], [0.769, 9.697, 7.906], [0.193, 8.203, 5.807], [6.528, 10.187, 13.799], [6.531, 8.261, 10.065], [7.91, 7.113, 7.97], [4.909, 0.551, 8.858], [0.139, 7.604, 12.476], [7.689, 4.542, 8.541], [4.194, 1.963, 9.267], [3.37, 6.848, 8.103], [4.329, 9.103, 11.626], [9.001, 7.354, 10.347], [1.183, 0.86, 16.524], [1.025, 6.57, 23.36], [1.016, 2.567, 21.792], [1.024, 5.093, 21.977], [4.523, 1.316, 23.373], [10.026, 9.518, 20.155], [1.763, 6.268, 16.593], [2.774, 5.419, 23.793], [1.039, 0.583, 19.902], [2.604, 1.79, 19.45], [0.608, 10.47, 17.895], [6.272, 3.979, 22.266], [6.275, 0.167, 23.799], [1.021, 1.312, 23.372], [8.021, 10.346, 21.978], [8.386, 7.547, 18.947], [1.234, 3.29, 11.491], [6.004, 6.978, 19.435], [3.1, 4.548, 16.202], [5.039, 5.604, 16.204], [4.41, 0.563, 19.438], [8.023, 6.568, 23.363], [4.519, 7.816, 21.785], [1.023, 10.348, 21.971], [6.272, 3.353, 18.3], [2.771, 2.609, 23.747], [8.018, 2.569, 21.787], [0.003, 0.906, 15.426], [9.86, 8.728, 18.28], [6.275, 7.859, 23.74], [8.022, 1.317, 23.371], [4.524, 10.344, 21.984], [2.773, 3.977, 22.271], [9.814, 1.69, 19.823], [2.776, 9.903, 20.187], [4.552, 4.888, 18.245], [8.052, 10.036, 18.317], [6.272, 9.23, 22.268], [9.772, 9.233, 22.257], [6.508, 8.667, 18.48], [2.866, 3.408, 18.202], [7.839, 2.101, 18.017], [4.523, 6.563, 23.368], [2.766, 7.862, 23.738], [9.765, 2.613, 23.749], [8.018, 7.818, 21.778], [1.214, 5.974, 19.858], [2.744, 4.423, 20.152], [9.774, 5.424, 23.791], [4.522, 5.092, 21.977], [6.031, 3.829, 16.273], [9.773, 7.864, 23.728], [4.447, 5.905, 20.0], [4.519, 2.565, 21.788], [2.771, 9.23, 22.263], [4.507, 2.198, 17.893], [1.344, 4.889, 18.124], [9.787, 5.079, 20.131], [7.78, 4.808, 18.192], [7.874, 5.841, 19.821], [9.774, 0.169, 23.788], [6.273, 5.417, 23.791], [0.686, 7.238, 18.225], [6.246, 4.46, 20.21], [7.932, 0.912, 19.786], [2.768, 0.167, 23.792], [6.104, 1.732, 19.802], [8.022, 5.096, 21.975], [1.025, 7.818, 21.774], [6.27, 2.61, 23.742], [9.771, 3.981, 22.272], [6.291, 9.676, 20.192], [0.886, 7.764, 15.312], [1.025, 5.328, 14.844], [6.579, 7.233, 16.345], [5.013, 9.883, 17.958], [3.08, 8.902, 14.616], [2.953, 4.654, 14.146], [0.022, 0.692, 12.671], [7.031, 3.454, 13.119], [9.813, 3.48, 18.099], [2.885, 6.996, 19.729], [8.72, 6.71, 14.62], [4.719, 5.363, 14.275], [3.141, 3.02, 13.881], [4.384, 1.672, 15.443], [3.506, 7.092, 16.387], [2.561, 0.247, 16.035], [8.325, 0.579, 16.128], [8.969, 8.515, 16.491], [0.035, 6.761, 14.128]]}, "structure_after_r2SCAN": {"cell_angstrom": [10.5, 10.5, 29.0], "elements": "O Si O O O Si Si Si Si O O Si O O Si O O Si O O O Si O O O O O Si Si Si O O O O O Si O Si O Si O O O Si Si O O O Si Si O O Si O Si O O O O O O Si O O Si O O O O O O Si Hf O O Hf O Hf O Hf O O Hf O Hf O O O O O Hf Hf Hf O O Hf O O O Hf O Hf O Hf O O O O Hf Hf Hf Hf O Hf O O O Hf O O O O O Hf O Hf O O O O Hf O O O O Hf O O O O O Hf O O O O O Sr Ti Sr Sr Sr O O O O Sr O O Sr O Ti", "tags": "000101101000011110101101111000110100010111000001100111101000011001010111222211211122221111112221221122221111221112222112212122111112211121222211111111111111111111", "positions_angstrom": [[9.705, 2.914, 5.283], [5.353, 4.503, 6.694], [2.316, 9.972, 5.808], [6.109, 3.252, 10.538], [0.91, 6.389, 7.623], [8.361, 7.67, 15.324], [5.879, 9.269, 10.999], [0.956, 6.766, 6.024], [10.454, 6.961, 10.968], [6.154, 0.969, 7.889], [7.594, 1.298, 5.721], [10.492, 2.656, 8.433], [0.578, 3.699, 7.338], [2.068, 2.24, 16.949], [4.584, 2.522, 10.712], [1.214, 7.198, 9.968], [2.568, 10.331, 10.08], [9.18, 1.547, 6.059], [5.739, 0.075, 10.104], [6.654, 5.392, 6.314], [9.23, 3.059, 12.34], [3.289, 10.409, 11.526], [1.204, 1.643, 8.811], [2.308, 10.301, 12.752], [6.948, 9.543, 12.151], [4.252, 1.289, 11.73], [7.964, 8.965, 14.388], [7.882, 5.614, 7.32], [3.874, 9.891, 6.344], [2.011, 6.292, 8.809], [5.41, 9.689, 14.372], [6.693, 5.854, 10.262], [5.508, 2.968, 6.177], [2.359, 5.423, 12.568], [10.183, 0.298, 5.71], [0.75, 9.684, 6.273], [4.953, 0.424, 5.642], [7.583, 7.128, 9.62], [9.308, 1.839, 7.658], [2.358, 4.451, 11.257], [10.488, 10.415, 10.449], [3.833, 3.81, 11.283], [0.666, 5.363, 5.201], [6.073, 1.426, 6.324], [3.725, 6.947, 6.506], [9.153, 5.271, 6.475], [5.13, 4.514, 8.315], [2.236, 4.957, 9.701], [10.161, 3.753, 11.256], [10.303, 4.247, 6.016], [4.221, 5.457, 6.049], [9.85, 3.38, 9.72], [1.073, 0.071, 9.315], [7.245, 0.997, 14.015], [6.342, 4.483, 9.444], [3.804, 10.355, 7.908], [10.227, 5.378, 11.402], [2.442, 7.147, 5.57], [4.506, 8.368, 6.269], [0.769, 9.697, 7.906], [0.193, 8.203, 5.807], [6.816, 9.947, 13.714], [6.491, 8.25, 9.941], [7.91, 7.113, 7.97], [4.909, 0.551, 8.858], [0.307, 7.59, 12.426], [7.689, 4.542, 8.541], [4.199, 1.971, 9.268], [3.37, 6.848, 8.103], [4.365, 9.097, 11.605], [8.994, 7.365, 10.372], [1.618, 0.774, 16.317], [1.6, 6.546, 23.134], [1.592, 2.543, 21.566], [1.6, 5.069, 21.75], [5.098, 1.292, 23.147], [10.592, 9.492, 19.945], [2.21, 6.193, 16.425], [3.35, 5.395, 23.567], [1.628, 0.541, 19.672], [3.209, 1.736, 19.278], [1.141, 10.395, 17.709], [6.847, 3.955, 22.04], [6.85, 0.143, 23.573], [1.596, 1.288, 23.146], [8.596, 10.322, 21.752], [8.942, 7.51, 18.788], [1.23, 3.284, 11.512], [6.566, 6.933, 19.205], [3.603, 4.453, 16.059], [5.494, 5.539, 15.948], [5.026, 0.514, 19.25], [8.598, 6.544, 23.137], [5.094, 7.792, 21.559], [1.598, 10.324, 21.745], [6.834, 3.328, 18.055], [3.347, 2.585, 23.521], [8.593, 2.545, 21.561], [0.314, 1.028, 15.395], [10.386, 8.688, 18.076], [6.85, 7.834, 23.514], [8.597, 1.293, 23.145], [5.099, 10.32, 21.758], [3.348, 3.953, 22.045], [10.428, 1.706, 19.537], [3.364, 9.848, 19.964], [5.13, 4.852, 18.0], [8.631, 10.01, 18.176], [6.848, 9.206, 22.042], [10.347, 9.209, 22.031], [7.085, 8.628, 18.287], [3.436, 3.339, 18.006], [8.39, 2.067, 17.787], [5.098, 6.539, 23.142], [3.342, 7.837, 23.512], [10.34, 2.589, 23.523], [8.594, 7.794, 21.552], [1.762, 5.889, 19.642], [3.338, 4.372, 19.943], [10.349, 5.4, 23.564], [5.097, 5.068, 21.751], [6.593, 3.801, 15.995], [10.348, 7.84, 23.502], [5.011, 5.866, 19.765], [5.094, 2.541, 21.562], [3.346, 9.206, 22.037], [5.09, 2.15, 17.686], [1.878, 4.788, 17.952], [10.348, 4.999, 19.914], [8.358, 4.766, 17.938], [8.452, 5.767, 19.576], [10.349, 0.145, 23.562], [6.848, 5.393, 23.565], [1.183, 7.163, 18.035], [6.816, 4.42, 19.976], [8.552, 0.945, 19.577], [3.343, 0.143, 23.566], [6.699, 1.717, 19.597], [8.597, 5.072, 21.749], [1.6, 7.794, 21.548], [6.845, 2.586, 23.516], [10.346, 3.957, 22.046], [6.79, 9.623, 19.978], [1.276, 7.536, 15.086], [1.374, 5.056, 14.907], [7.034, 7.109, 16.122], [5.644, 9.905, 17.708], [3.335, 8.668, 14.19], [3.292, 4.436, 14.107], [0.142, 0.778, 12.618], [7.07, 3.423, 13.31], [10.377, 3.41, 17.613], [3.433, 6.923, 19.476], [9.188, 6.51, 14.519], [5.093, 5.14, 14.035], [3.446, 2.795, 13.904], [4.758, 1.288, 15.358], [3.946, 6.978, 16.057], [2.844, -0.013, 15.705], [8.651, 0.479, 15.952], [9.361, 8.447, 16.334], [0.468, 6.473, 13.922]]}, "run_times": ["melt and quench of 2 cells with the learned potential PET-MAD, 64 runs (162 atoms): 2,042 to 5,028 s each on 4 vCPUs (AMD EPYC, Intel Xeon).", "r²SCAN relaxation, 128 runs (162 atoms): 118 to 1,230 s each on 16 vCPUs (AMD EPYC, Intel Xeon).", "HSE06 single point, 4 runs (162 atoms): 370 to 527 s each on 16 vCPUs (AMD EPYC)."]}